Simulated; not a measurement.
{"formula": "Mg3PtGa3Si2", "space_group": "P-62m", "property": "Bader charges", "method": {"name": "r²SCAN, with Bader's analysis of the density", "program": "our DFT code", "known_error": "In our tests on over 100 crystals, our DFT code's and VASP's mean charges of an element differed by 0.01 e in the median, and by about 0.3 e at most, in perchlorates, where our DFT code's match a calculation with all the electrons."}, "notes": ["A Bader charge is not an oxidation state: in a salt it's usually smaller, and in an alloy it also counts how the atoms share the space.", "Our own script averages the atoms' charges, and gives any maximum of the density on a bond between two like atoms of a non-metal or metalloid to those atoms.", "Electrons between the atoms, as in an electride, count as an atom's unless the density has a maximum there.", "The values leave out spin–orbit coupling."], "values": {"mean_charges_e": {"Mg": 1.62, "Pt": -1.98, "Ga": 0.12, "Si": -1.63}, "mean_basin_volumes_Å3": {"Mg": 6.1, "Pt": 27.3, "Ga": 16.9, "Si": 28.7}}, "structure": {"cell": {"a": 6.686, "c": 3.972}, "sites": [["Mg", "3f", 0.403, 0, 0], ["Pt", "1a", 0, 0, 0], ["Ga", "3g", 0.7461, 0, 0.5], ["Si", "2d", "1/3", "2/3", 0.5]], "relaxed_in": "r²SCAN", "starting_structure": "a calculated one from the Alexandria database"}, "ground_state": {"method": "r²SCAN", "program": "our DFT code", "energy_above_hull_meV_per_atom": 23, "magnetic_order": "none"}, "run_times": {"this_property": ["Our DFT code, r²SCAN single point with Bader charges (9 atoms, 832 k-points): 20 s on 4 vCPUs (AMD EPYC)."]}}